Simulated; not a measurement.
{"formula": "Na3CoSn3S8", "space_group": "R-3m", "property": "band gap", "method": {"name": "HSE06, without phonons or spin–orbit coupling", "program": "dft", "known_error": "In our tests HSE06 left no gap in two magnets that are measured to have one of about 1 eV or more."}, "notes": ["The calculation keeps the crystal's symmetry, so it could miss a gap that needs orbitals or charges to order, or atoms to pair.", "The remaining notes are on the crystal's structure and ground state.", "r²SCAN can choose the wrong magnetic order, or give one to a crystal that really has none."], "caution": "Some of these results are doubtful; see the notes after them.", "values": {"band_gap_eV": 0.0}, "structure": {"cell": {"a": 7.438, "c": 20.268}, "sites": [["Na", "9d", 0.5, 0, 0.5], ["Co", "3a", 0, 0, 0], ["Sn", "9e", 0.5, 0, 0], ["S", "6c", 0, 0, 0.2565], ["S", "18h", 0.1606, 0.8394, 0.067]], "relaxed_in": "r²SCAN", "starting_structure": "a calculated one from the Alexandria database"}, "ground_state": {"method": "r²SCAN", "program": "dft", "energy_above_hull_meV_per_atom": 52, "band_gap_eV": 0.31, "band_gap_with_spin_orbit_eV": 0.31, "magnetic_order": "antiferromagnetic", "kind_of_order_is_decided_in_this_method": false}, "notes_on_the_results": {"notes": ["HSE06's gap comes out well under the semilocal one, so its electrons may have settled in another state.", "The remaining notes are on the crystal's structure and ground state.", "The magnetic order is undecided, since the states that were compared may fill their orbitals differently.", "In its magnetic order, a distortion shifts atoms by up to 0.01 Å, which is averaged out in the structure that is given.", "The ground state's band edges weren't searched for again with spin–orbit coupling, so its gap with that may be too wide."]}, "run_times": {"this_property": ["HSE06 single point with band energies, 2 runs (30 atoms, 12 k-points, bands at 8 k-points, spin-polarised): 1.7 to 2.2 min each on 32 vCPUs (Intel Xeon).", "PBEsol+U single point, 2 runs (30 atoms, 6 k-points, spin-polarised): 36 to 41 s each on 4 vCPUs (Intel Xeon).", "PBEsol+U search for the lowest filling of the orbitals (30 atoms, 6 k-points, spin-polarised, light settings): 3.2 min on 4 vCPUs (Intel Xeon).", "Together these used 2.4 vCPU-hours."]}}